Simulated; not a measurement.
{"formula": "AgIn5Se4S4", "space_group": "P-42m", "property": "Raman spectrum", "method": {"name": "harmonic modes at Γ, from force constants by displacements in r²SCAN+rVV10, and Born charges and Raman tensors by perturbation theory in r²SCAN, with Placzek's formula for a powder's areas at 532 nm and 300 K, off resonance", "program": "The DFT code, with our own scripts for the modes, their symmetries and their areas", "known_error": "In our tests on 40 insulators, half of 110 measured Raman lines were met within 1.4%, and nine in ten within 7%; the line of largest area was the one that is measured strongest in 8 of 10 crystals (whose spectra we took from memory), and no efficiency was set against a measured one."}, "notes": ["Strongest means of largest area. Widths aren't calculated, and a narrow line may stand taller.", "Only a few kinds of bond are examined in naming a mode's motion, so it may also stretch others.", "Polar modes are given at their transverse frequencies, with only the Raman area that is scattered within about 15 cm⁻¹ of those. Their longitudinal and oblique waves scatter at other frequencies, and are left out of the lines, the total and the shares.", "Stability away from Γ wasn't calculated.", "The remaining notes are on the crystal's structure and ground state.", "r²SCAN+rVV10 puts Cu's and Ag's filled d levels too high, so such a compound's gap is typically 0.6 to 1.1 eV too narrow, and can close."], "caution": "Some of these results are doubtful; see the notes after them.", "values": {"lines_allowed_by_symmetry": 25, "strongest_line_cm-1": 204, "strongest_line_percent_of_area": 56, "strongest_line_efficiency_1e-9_per_cm_per_sr": 6600, "total_efficiency_1e-9_per_cm_per_sr": 12000, "lines": [{"frequency_cm-1": 33, "symmetry": "E", "area_percent_of_strongest": null, "kinetic_energy_and_motion": "Ag 46%, Se 35%, In 16%"}, {"frequency_cm-1": 44, "symmetry": "E", "area_percent_of_strongest": null, "kinetic_energy_and_motion": "In 76%, Se 16%"}, {"frequency_cm-1": 49, "symmetry": "B2", "area_percent_of_strongest": null, "kinetic_energy_and_motion": "Ag 66%, Se 27%"}, {"frequency_cm-1": 65, "symmetry": "A1", "area_percent_of_strongest": 17, "kinetic_energy_and_motion": "In 52%, Se 39%"}, {"frequency_cm-1": 66, "symmetry": "B1", "area_percent_of_strongest": "<1", "kinetic_energy_and_motion": "In 76%, Se 20%"}, {"frequency_cm-1": 68, "symmetry": "E", "area_percent_of_strongest": 4, "kinetic_energy_and_motion": "In 73%, Se 16%"}, {"frequency_cm-1": 85, "symmetry": "E", "area_percent_of_strongest": 6, "kinetic_energy_and_motion": "In 50%, Se 42%"}, {"frequency_cm-1": 98, "symmetry": "E", "area_percent_of_strongest": 6, "kinetic_energy_and_motion": "In 70%, S 27%"}, {"frequency_cm-1": 103, "symmetry": "B2", "area_percent_of_strongest": "<1", "kinetic_energy_and_motion": "In 75%"}, {"frequency_cm-1": 137, "symmetry": "A1", "area_percent_of_strongest": 7, "kinetic_energy_and_motion": "Se 94%"}, {"frequency_cm-1": 141, "symmetry": "E", "area_percent_of_strongest": 14, "kinetic_energy_and_motion": "Se 50%, Ag 39%"}, {"frequency_cm-1": 148, "symmetry": "B2", "area_percent_of_strongest": 3, "kinetic_energy_and_motion": "Se 71%, Ag 22%"}, {"frequency_cm-1": 196, "symmetry": "B2", "area_percent_of_strongest": 1, "kinetic_energy_and_motion": "Se 54%, S 35%"}, {"frequency_cm-1": 204, "symmetry": "A1", "area_percent_of_strongest": 100, "kinetic_energy_and_motion": "Se 56%, S 33%"}, {"frequency_cm-1": 217, "symmetry": "E", "area_percent_of_strongest": "<1", "kinetic_energy_and_motion": "In 51%, Se 49%; stretches In–Se"}, {"frequency_cm-1": 222, "symmetry": "E", "area_percent_of_strongest": "<1", "kinetic_energy_and_motion": "Se 53%, In 38%; stretches In–Se"}, {"frequency_cm-1": 227, "symmetry": "B1", "area_percent_of_strongest": "<1", "kinetic_energy_and_motion": "Se 80%, In 18%; stretches In–Se"}, {"frequency_cm-1": 238, "symmetry": "E", "area_percent_of_strongest": 6, "kinetic_energy_and_motion": "S 64%, In 28%; stretches In–S"}, {"frequency_cm-1": 238, "symmetry": "B2", "area_percent_of_strongest": 1, "kinetic_energy_and_motion": "S 46%, In 44%"}, {"frequency_cm-1": 248, "symmetry": "A1", "area_percent_of_strongest": "<1", "kinetic_energy_and_motion": "S 65%, In 24%"}, {"frequency_cm-1": 252, "symmetry": "E", "area_percent_of_strongest": "<1", "kinetic_energy_and_motion": "S 81%, In 19%; stretches In–S"}, {"frequency_cm-1": 292, "symmetry": "B1", "area_percent_of_strongest": 2, "kinetic_energy_and_motion": "S 94%; stretches In–S"}, {"frequency_cm-1": 300, "symmetry": "B2", "area_percent_of_strongest": "<1", "kinetic_energy_and_motion": "S 87%; stretches In–S"}, {"frequency_cm-1": 302, "symmetry": "E", "area_percent_of_strongest": "<1", "kinetic_energy_and_motion": "S 82%, In 18%; stretches In–S"}, {"frequency_cm-1": 323, "symmetry": "A1", "area_percent_of_strongest": 10, "kinetic_energy_and_motion": "S 90%; stretches In–S"}], "optical_modes_by_where_symmetry_allows_them": {"Raman": "5A1 + 3B1", "Raman and infrared": "6B2 + 11E", "neither Raman nor infrared": "3A2"}, "mean_electronic_permittivity": 6.58}, "structure": {"cell": {"a": 5.71, "c": 11.484}, "sites": [["Ag", "1a", 0, 0, 0], ["In", "1b", 0.5, 0.5, 0.5], ["In", "4m", 0, 0.5, 0.2566], ["Se", "4n", 0.2755, 0.2755, 0.1227], ["S", "4n", 0.2338, 0.2338, 0.6081]], "relaxed_in": "r²SCAN+rVV10", "starting_structure": "a calculated one, made by putting other elements into a structure from the Materials Project or the Crystallography Open Database and relaxing it with the learned potential PET-OMat"}, "ground_state": {"method": "r²SCAN+rVV10", "program": "dft", "energy_above_hull_meV_per_atom": 37, "magnetic_order": "none"}, "notes_on_the_results": {"notes": ["Its lines under 50 cm⁻¹ aren't counted among the strongest, in the shares or in the efficiencies. They lie close to the laser's own line, and their areas go nearly as the inverse square of an unsure frequency. As calculated, and in percent of the strongest line above 50 cm⁻¹, those areas are 5 at 33, under 1 at 44 and 6 at 49 cm⁻¹.", "In the vibration at 204 cm⁻¹, with the largest move of an atom taken as 0.1 Å, the first-order changes of length include +0.02 to +0.03 Å for In–S (2.48 to 2.55 Å long, and changing most at 2.55), +0.07 Å for In–Se (2.55 Å long) and −0.06 Å for Ag–Se (2.63 Å long).", "For the three strongest lines above 50 cm⁻¹, the sites with at least 15% of the kinetic energy are: Se (56%) and S (33%) in the A1 line at 204 cm⁻¹; In2 (52%) and Se (39%) in the A1 line at 65 cm⁻¹; Se (50%) and Ag (39%) in the E line at 141 cm⁻¹. An element's sites are numbered in the structure's order.", "With a least direct gap of only 0.83 eV in r²SCAN+rVV10, the Raman strengths are rough, and in our test a gap of 1.2 eV gave ZnO the wrong strongest line. They grow fast as a gap narrows, so any error in the gap shows in them, and a laser of 2.33 eV that is near the real gap, or above it, gives other strengths, by resonance."]}, "run_times": {"this_property": ["r²SCAN+rVV10 finite-difference Γ-point phonons with their ground state (14 atoms, 64 k-points): 2.2 min on 16 vCPUs (Intel Xeon).", "r²SCAN DFPT permittivity and Born charges with their ground state (14 atoms, 64 k-points, 216-point k-mesh for the density and further k-points of its own for the field's response): 74 s on 16 vCPUs (AMD EPYC).", "r²SCAN DFPT Raman tensors and χ⁽²⁾ with their ground state (14 atoms, 32 k-points, 256-point k-mesh for the density and further k-points of its own for the field's response): 5.8 min on 16 vCPUs (AMD EPYC).", "Together these used 2.5 vCPU-hours."]}}